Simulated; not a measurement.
{"formula": "ScNiIrZn", "space_group": "Pmmm", "property": "orbital make-up of the electronic states", "method": {"name": "r²SCAN, with Löwdin's projections of the states", "program": "our DFT code", "known_error": "In our tests on 61 crystals, our DFT code and VASP agreed within 0.05 eV on a centre and 1 point on a share nine times in ten, but another choice of orbitals often changes a share by 10 to 60% of itself, and typically moves a centre by 0.1 eV, or by 0.3 for an early metal's d and 0.7 for a metal's p."}, "notes": ["Our DFT code projects the states on free atoms' orbitals, made orthogonal by Löwdin's method, and our own script averages over energy, so counts and shares are approximate.", "A shell's centre is the mean energy of the middle 80% of its filled states, over all its element's atoms, and its marks are the means around their 10% and 90% points. Its count includes its share of the bonds, so a formally empty shell has one too.", "In our tests against measurement (in arXiv:1505.05245 and arXiv:2007.11150), r²SCAN put the d states of Zn and Cd 1.6 to 3.2 eV too high.", "Energies are from the Fermi level, and states are counted down to −12 eV, or −17 for Sc 3d and Zn 3d. A shell may have gaps between its marks, so its centre is a mean and needn't be a level. Weight in a distant band can pull a mark far out, and the centre too.", "Densities of states are of both spins, and are converged to about 5%, except beside narrow peaks and in dips. Those at the Fermi level are averaged over about 0.1 eV, so beside a steep edge they take in its tail.", "The d shell of Sc is wide enough to take in part of the neighbours' states, so its weight in the filled states and at the Fermi level can be too high.", "These states are calculated without spin–orbit coupling, which would split Ir 5d."], "caution": "Some of these results are doubtful; see the notes after them.", "values": {"filled_shells": {"Sc 3d": {"electrons_per_atom": 2.0, "centre_eV": -2.99, "lower_mark_eV": -5.5, "upper_mark_eV": -1.0}, "Ni 3d": {"electrons_per_atom": 8.9, "centre_eV": -1.91, "lower_mark_eV": -3.3, "upper_mark_eV": -1.1}, "Ir 5d": {"electrons_per_atom": 8.3, "centre_eV": -2.93, "lower_mark_eV": -4.8, "upper_mark_eV": -1.2}, "Zn 3d": {"electrons_per_atom": 9.9, "centre_eV": -7.46, "lower_mark_eV": -7.6, "upper_mark_eV": -7.0}}, "states_at_the_fermi_level_per_eV_per_atom": 0.19, "mean_states_per_eV_per_atom_in_ranges_from_the_fermi_level": {"−1.5 to 0 eV": 0.84, "−0.3 to 0 eV": 0.19, "0 to 0.3 eV": 0.22, "0 to 1.5 eV": 0.49}, "shares_at_the_fermi_level_percent": {"Ni 3d": 25, "Sc 3d": 14, "Ir 5d": 14, "Zn 3d": 1, "the rest": 46}, "states_at_the_fermi_level_per_eV_per_atom_of_its_element": {"Sc 3d": 0.1, "Ni 3d": 0.19, "Ir 5d": 0.1, "Zn 3d": 0.007}}, "structure": {"cell": {"a": 3.484, "b": 4.024, "c": 4.039}, "sites": [["Sc", "1a", 0, 0, 0], ["Ni", "1d", 0.5, 0, 0.5], ["Ir", "1f", 0.5, 0.5, 0], ["Zn", "1g", 0, 0.5, 0.5]], "relaxed_in": "r²SCAN", "starting_structure": "a calculated one from the Alexandria database"}, "ground_state": {"method": "r²SCAN", "program": "our DFT code", "energy_above_hull_meV_per_atom": 101, "magnetic_order": "none"}, "notes_on_the_results": {"notes": ["Within 1.5 eV of the Fermi level the density of states, per eV and atom and averaged over about 0.1 eV, is highest (1.96) at −1.25 eV. Within 1.5 eV of the Fermi level it is lowest (0.18) at +0.05 eV.", "The rest of the states lies in shells that aren't named, such as most elements' outer s, or in no orbital, as between the atoms. At the Fermi level it is so large that the named shells are a poor description. Most metals' empty p shells aren't projected on, so their neighbours' counts and shares take in part of that weight."]}, "run_times": {"this_property": ["Our DFT code, r²SCAN single point with density of states (4 atoms, 810 k-points, 4,864-point k-mesh for the density of states): 22 s on 4 vCPUs (AMD EPYC)."]}}